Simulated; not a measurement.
{"formula": "Ba2Ga", "space_group": "Pnma", "property": "orbital make-up of the electronic states", "method": {"name": "r²SCAN, with Löwdin's projections of the states", "program": "our DFT code", "known_error": "In our tests on 61 crystals, our DFT code and VASP agreed within 0.05 eV on a centre and 1 point on a share nine times in ten, but another choice of orbitals often changes a share by 10 to 60% of itself, and typically moves a centre by 0.1 eV, or by 0.3 for an early metal's d and 0.7 for a metal's p."}, "notes": ["Our DFT code projects the states on free atoms' orbitals, made orthogonal by Löwdin's method, and our own script averages over energy, so counts and shares are approximate.", "A shell's centre is the mean energy of the middle 80% of its filled states, over all its element's atoms, and its marks are the means around their 10% and 90% points. Its count includes its share of the bonds, so a formally empty shell has one too.", "Energies are from the Fermi level, and states are counted down to −17 eV. A shell may have gaps between its marks, so its centre is a mean and needn't be a level. Weight in a distant band can pull a mark far out, and the centre too.", "Densities of states are of both spins, and are converged to about 5%, except beside narrow peaks and in dips. Those at the Fermi level are averaged over about 0.1 eV, so beside a steep edge they take in its tail.", "The rest of the states lies in shells that aren't named, such as most elements' outer s, or in no orbital, as between the atoms. Most metals' empty p shells aren't projected on, so their neighbours' counts and shares take in part of that weight.", "The empty d shell of Ba is projected on for the shares, and not for the counts.", "The d shell of Ba is wide enough to take in part of the neighbours' states, so its weight at the Fermi level can be too high.", "These states are calculated without spin–orbit coupling, which would split Ba 5p."], "caution": "The crystal's structure or ground state is in some doubt; see the notes after the results.", "structure": {"cell": {"a": 8.248, "b": 5.656, "c": 10.486}, "sites": [["Ba", "4c", 0.0137, 0.25, 0.1773], ["Ba", "4c", 0.1541, 0.25, 0.5822], ["Ga", "4c", 0.2461, 0.25, 0.8978]], "relaxed_in": "r²SCAN", "starting_structure": "a calculated one from the Alexandria database"}, "values": {"filled_shells": {"Ba 5p": {"electrons_per_atom": 6.0, "centre_eV": -14.15, "lower_mark_eV": -14.5, "upper_mark_eV": -13.8}, "Ga 4s": {"electrons_per_atom": 1.7, "centre_eV": -5.31, "lower_mark_eV": -5.6, "upper_mark_eV": -4.8}, "Ga 4p": {"electrons_per_atom": 3.3, "centre_eV": -0.66, "lower_mark_eV": -2.9, "upper_mark_eV": -0.1}}, "states_at_the_fermi_level_per_eV_per_atom": 1.08, "mean_states_per_eV_per_atom_in_ranges_from_the_fermi_level": {"−1.5 to 0 eV": 1.1, "−0.3 to 0 eV": 1.36, "0 to 0.3 eV": 0.86, "0 to 1.5 eV": 0.87}, "shares_at_the_fermi_level_percent": {"Ga 4p": 49, "Ba 5d": 42, "Ga 4s": 1, "the rest": 8}, "states_at_the_fermi_level_per_eV_per_atom_of_its_element": {"Ba 5d": 0.68, "Ga 4s": 0.019, "Ga 4p": 1.61}}, "ground_state": {"method": "r²SCAN", "program": "our DFT code", "energy_above_hull_meV_per_atom": 23, "magnetic_order": "antiferromagnetic", "kind_of_order_is_decided_in_this_method": false}, "notes_on_the_results": {"notes": ["Within 1.5 eV of the Fermi level the density of states, per eV and atom and averaged over about 0.1 eV, is highest (1.66) at +1.15 eV. Within 1.5 eV of the Fermi level it is lowest (0.092) at +0.55 eV.", "The remaining notes are on the crystal's structure and ground state.", "Learned potentials relaxed some other structures of this formula and put them higher, and DFT didn't calculate them, so one may still be lower.", "The magnetic order is undecided, since the lowest states are too close to rank with confidence. DFT often gives a metal weak moments that the real one lacks, so this one's may not be real.", "In its magnetic order, a distortion strains the crystal by up to 0.3%, which is averaged out in the structure that is given."]}, "run_times": {"this_property": ["Our DFT code, r²SCAN single point with density of states, 2 runs (24 atoms, 63 k-points, 300-point k-mesh for the density of states, spin-polarised): 13 to 17 min each on 16 vCPUs (Intel Xeon).", "Of these, the runs added for the analysis of the shells (methods run: r²SCAN) used 3.4 vCPU-hours.", "Of these, the runs added for the analysis of the Fermi level (methods run: r²SCAN) used 4.5 vCPU-hours.", "A calculation may also rest on runs that weren't added for it."]}}